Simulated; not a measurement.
{"step": "CH3N(CH2)CH2CN(CH)CH3* → CH3N(CH)CH2CN(CH)CH3* + H*", "face": "CoAl(110)", "about": "Part of a network of reactions for the thermal atomic layer deposition of CoAl on itself. The slab was cut from the crystal at rev-vdW-DF2's lattice (a = 2.839 Å), and is 6.2 Å thick, with its lowest 50% of atoms held and Al and Co outermost. It's the face that NiAl and RhAl have lowest in rev-vdW-DF2, and its surface energy is 5% above that of CoAl's own lowest, (210), at the middle of the film's range of chemical potentials. In rev-vdW-DF2's tests of this slab with Cl, CO and an adatom, a finer k-mesh than the energies' moved an energy of adsorption by up to 0.02 eV (0.8%), a wider cell (where the site was the same) by 0.006 eV (0.3%), and more held layers by 0.04 eV (1.9%), where the percentages are of those energies' mean size. The clean slab has no moment in rev-vdW-DF2, but r²SCAN+rVV10 has a magnetic state that is 41 meV an atom lower, which isn't used.", "method": "Plane-wave PAW DFT in our DFT code. rev-vdW-DF2 made the structures and vibrations, from starts that learned potentials proposed, and r²SCAN+rVV10, optB88-vdW and RPBE are single points on those structures. optB88-vdW is close kin to rev-vdW-DF2, so their agreement shows little, and RPBE has no dispersion, so it binds large fragments too weakly. A star marks what is adsorbed. Each fragment is alone in its cell on a clean face, where a film that grows is crowded and rough. Energies are electronic, with no zero-point energy unless they say so. The slab is Al32Co32, with its lowest 32 atoms held, in a cell of 0.91 nm² by 22.5 Å, with a dipole correction. Its k-mesh is 2×2 shifted for structures and 3×3 shifted for energies, which are extrapolated from a Gaussian smearing of 0.2 eV. Each energy had a search for lower electronic states. rev-vdW-DF2's also tested for a magnet, and the other methods have spin only where it found one. Wavenumbers are with the slab held still, so by the reduced mass the stretch of a bond to one of its atoms is too low, by up to about half where that atom is much the lighter. Reactants and products are each at their lowest found, and apart, from runs that aren't among those timed here. Atoms count as bonded within 1.22 times the sum of their covalent radii plus 0.1 Å, and hollows of different stacking aren't told apart.", "search": "The learned potential PET-MAD began 18 scans and 40 guesses with the bonds half made, and refined the lowest, which it also tried at 24 other places. Another learned potential climbed from 32 copies of the lowest tops. DFT tried 2 of the lowest paths, and a lower one may exist. Moves between sites and conformers are taken to be faster than the step. One calculator jumped between all these structures, which is the likely cause of any warning on its trajectory's energy.", "known_errors": ["Against 15 barriers of small molecules on Ru, Rh, Ir and NiAl, derived from measurements (three are those of functionals that match molecular beams, one of them RPBE), the mean absolute error was 0.41 eV (46% of the mean size) in rev-vdW-DF2, 0.50 (55%) in r²SCAN+rVV10, 0.35 (39%) in optB88-vdW and 0.16 (18%) in RPBE. On average rev-vdW-DF2 put the 7 from the gas 0.56 eV (77%) too low, the 5 splittings on the surface 0.29 eV (31%) too low and the 3 recombinations 0.28 eV (22%) too high. In rev-vdW-DF2, 29 differences between them of over 0.2 eV (0.87 on average) were 58% off, and 86% had the right sign. So rev-vdW-DF2 missed our pass mark (0.2 eV and 25%, with differences under 50% off and 85% right in sign). RPBE met it. Trends between faces are barely tested. No measured case had a halogen, a precursor or a large ligand, or was on Mo or a silicide.", "A random 162 steps were searched again on PET-MAD alone, about three times as hard and from another seed. In rev-vdW-DF2 its top was over 0.1 eV lower (about 14% of a typical barrier) in 24, and that much higher in 11. Only 10 of the lower ones were converged saddles that lead to the products, and those were at most 0.5 eV lower.", "As a test of the program alone, VASP made r²SCAN+rVV10 single points on the same structures for 1099 steps of smaller fragments without spin. Its barriers differed from our DFT code's by a mean 0.004 eV (0.6% of their mean size), and by at most 0.03."], "outcome": "The top is a saddle that was converged on DFT's forces, with a negative curvature along its mode. DFT relaxations from its two sides gave the structures before and after it. Those could stop at 0.05 eV/Å, so either may be a shelf and no true minimum.", "top_above_the_reactants_eV": {"rev-vdW-DF2": 0.49, "r²SCAN+rVV10": 0.48, "optB88-vdW": 0.6, "RPBE": 0.63, "range": "0.15 eV, 27% of their mean size (0.12 eV without RPBE)"}, "reaction_energy_eV": {"rev-vdW-DF2": -0.11, "r²SCAN+rVV10": -0.12, "optB88-vdW": -0.01, "RPBE": 0.02, "range": "0.14 eV, of values near zero (0.11 eV without RPBE)", "signs": "too near zero to tell"}, "rates": {"about": "By transition-state theory, at kT/h over the highest in free energy of the top and the two sides, with no tunnelling, diffusion or count of equivalent paths. Where two fragments meet, a constant is per site, and is to be multiplied by both coverages. The adsorbate's atoms vibrate harmonically on a rigid slab, with imaginary modes and those under 50 cm⁻¹ raised to that, which understates the entropy of what is loosely bound.", "°C": [200, 300, 400], "forward": {"rev-vdW-DF2_zero_point_change_to_the_top_eV": -0.16, "rev-vdW-DF2_prefactor_over_the_top_at_300_°C_per_s": "6.4e+12", "log10_rate_constant_per_s": {"rev-vdW-DF2": [9.2, 9.9, 10.4], "r²SCAN+rVV10": [9.4, 10.0, 10.5], "optB88-vdW": [8.1, 9.0, 9.6], "RPBE": [7.7, 8.7, 9.4], "range": [1.7, 1.3, 1.1], "range_without_RPBE": [1.3, 1.0, 0.9]}}, "backward": {"rev-vdW-DF2_zero_point_change_to_the_top_eV": 0.02, "rev-vdW-DF2_prefactor_over_the_top_at_300_°C_per_s": "5.9e+12", "log10_rate_constant_per_s": {"rev-vdW-DF2": [6.1, 7.3, 8.1], "r²SCAN+rVV10": [6.1, 7.3, 8.1], "optB88-vdW": [6.1, 7.3, 8.1], "RPBE": [6.0, 7.2, 8.1], "range": [0.1, 0.1, 0.0], "range_without_RPBE": [0.0, 0.0, 0.0]}}}, "in_rev-vdW-DF2": {"apart": {"CH3N(CH2)CH2CN(CH)CH3*": "C to 1 Co (×3); N to 1 Al", "CH3N(CH)CH2CN(CH)CH3*": "C to 1 Co; C to 1 Al and 1 Co; N to 1 Al; C to 1 Al and 2 Co", "H*": "H to 2 Co"}, "along_the_path": {"before": {"eV_against_the_top_on_the_structures_mesh": -0.23, "parting_C13–H15_Å": 1.18, "bonded": "C to 1 Co; C to 1 Al and 1 Co; N to 1 Al; C to 1 Al and 2 Co; H to 1 Co"}, "top": {"eV_against_the_top_on_the_structures_mesh": 0.0, "parting_C13–H15_Å": 1.62, "bonded": "C to 1 Co; C to 1 Al and 1 Co; N to 1 Al; C to 1 Al and 2 Co; H to 1 Co"}, "after": {"eV_against_the_top_on_the_structures_mesh": -0.53, "parting_C13–H15_Å": 2.93, "bonded": "C to 1 Co; C to 1 Al and 1 Co; N to 1 Al; C to 1 Al and 2 Co; H to 1 Al and 2 Co"}}, "at_the_top": {"bonds_to_the_slab_Å": {"C1–Co(s)": [1.81], "C8–Co(s)": [1.9], "C8–Al(s)": [2.35], "N12–Al(s)": [2.01], "C13–Co(s)": [1.97, 2.05], "C13–Al(s)": [2.31], "H15–Co(s)": [1.51]}, "own_bonds_Å": {"C1–N3": 1.36, "N3–C4": 1.47, "N3–C8": 1.42, "C8–C9": 1.53, "C9–N12": 1.48, "N12–C13": 1.53, "N12–C16": 1.48}, "bader_charge_e": -1.41, "bader_charges_e": {"C1": 0.18, "N3": -1.12, "C4": 0.32, "C8": -0.11, "C9": 0.3, "N12": -1.11, "C13": -0.21, "C16": 0.3}, "work_function_eV": {"clean": 5.0, "with_it": 3.19}, "d_band_centre_of_the_bonded_atoms_when_clean_eV": -0.72, "largest_move_of_a_slab_atom_Å": 0.21, "wavenumbers_cm-1": "782i 56 118 136 146 174 213 232 250 275 305 344 375 405 442 469 488 544 575 600 731 748 796 877 890 918 945 1012 1035 1075 1081 1113 1126 1150 1212 1271 1286 1320 1330 1382 1403 1413 1419 1439 1443 1453 1917 2866 2876 2896 2929 2946 2978 2987 3004 3023 3055", "structure_Å": "C1 0.00 0.00 1.67; H2 -0.26 -0.82 2.36; N3 0.31 1.13 2.36; C4 0.21 1.11 3.83; H5 1.15 1.46 4.28; H6 -0.62 1.72 4.19; H7 0.04 0.07 4.15; C8 0.69 2.30 1.67; C9 0.48 3.52 2.58; H10 -0.54 3.52 3.01; H11 1.19 3.45 3.43; N12 0.71 4.82 1.93; C13 -0.55 5.50 1.40; H14 -1.20 5.71 2.27; H15 -0.19 7.08 1.41; C16 1.49 5.68 2.84; H17 2.47 5.22 3.02; H18 1.64 6.67 2.39; H19 0.95 5.81 3.79; Co(s) 0.01 -0.09 -0.15; Al(s) -0.90 2.33 -0.06; Co(s) 1.54 2.21 -0.02; Al(s) 0.98 4.57 -0.05; Co(s) -0.10 6.84 -0.07; Co(s) -1.55 4.71 -0.10"}}, "run_times": ["a search for a fragment's poses with the learned potential PET-MAD (83 atoms): 713 s on 16 vCPUs (Intel Xeon).", "a search for a step's saddles with the learned potential PET-MAD (83 atoms): 522 s on 16 vCPUs (AMD EPYC).", "rev-vdW-DF2 search for a saddle and its ends in our DFT code, with the learned potential PET-MAD choosing the steps (83 atoms): 316 s on 16 vCPUs (AMD EPYC).", "rev-vdW-DF2 relaxation of a slab in our DFT code (64 atoms): 17 s on 16 vCPUs (AMD EPYC).", "rev-vdW-DF2 single point on a slab in our DFT code, with a search for lower electronic states, 3 runs (64 to 83 atoms): 11 to 360 s each on 16 vCPUs (AMD EPYC).", "r²SCAN+rVV10 single point on a slab in our DFT code, with a search for lower electronic states, 2 runs (64 to 83 atoms): 62 to 79 s each on 16 vCPUs (AMD EPYC).", "optB88-vdW single point on a slab in our DFT code, with a search for lower electronic states, 2 runs (64 to 83 atoms): 23 to 47 s each on 16 vCPUs (AMD EPYC, Intel Xeon).", "RPBE single point on a slab in our DFT code, with a search for lower electronic states, 2 runs (64 to 83 atoms): 15 to 92 s each on 16 vCPUs (AMD EPYC, Intel Xeon).", "searches for saddles and their ends with a learned potential, and not DFT (83 atoms): 18 s on one shared H100.", "rev-vdW-DF2 force constants of an adsorbate by finite differences in our DFT code, 4 runs (83 atoms): 243 to 602 s each on 16 vCPUs (AMD EPYC, Intel Xeon)."]}